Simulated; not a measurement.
{"formula": "BaSc4S6", "space_group": "Cmcm", "property": "plasma frequency and Fermi velocity", "method": {"name": "r²SCAN", "program": "The DFT code and BoltzTraP2 26.3.1", "known_error": "In our tests on 28 metals, its plasma frequencies missed the measured ones by 13% in the median and were mostly too high, most of all in the magnets Fe and FeSn, at 1.7 and 2.6 times the measured."}, "notes": ["BoltzTraP2 interpolated the bands from 627 irreducible k-points. The sums over the Fermi surface are at 300 K, without spin–orbit coupling. The plasma frequency is Drude's, unscreened. All electrons are taken to have one mean free path λ, which isn't calculated. Correlations that make electrons heavier are left out."], "structure": {"cell": {"a": 3.804, "b": 12.357, "c": 19.557}, "sites": [["Ba", "4c", 0, 0.1593, 0.25], ["Sc", "8f", 0, 0.0952, 0.6256], ["Sc", "8f", 0, 0.3633, 0.5389], ["S", "4a", 0, 0, 0], ["S", "4c", 0, 0.8526, 0.25], ["S", "8f", 0, 0.2701, 0.0827], ["S", "8f", 0, 0.4624, 0.6512]], "relaxed_in": "r²SCAN", "starting_structure": "a calculated one from the Alexandria database"}, "values": {"plasma_frequency_eV": 2.48, "rms_fermi_velocity_1e5_m_per_s": 3.31, "resistivity_times_mean_free_path_1e-16_ohm_m2": 28.7, "lowest_plasma_frequency_eV": 1.15, "highest_plasma_frequency_eV": 3.21, "resistivity_times_mean_free_path_along_best_axis_1e-16_ohm_m2": 18.5, "resistivity_times_mean_free_path_along_worst_axis_1e-16_ohm_m2": 102}, "ground_state": {"method": "r²SCAN", "program": "dft", "energy_above_hull_meV_per_atom": 53, "magnetic_order": "none"}, "notes_on_the_results": {"notes": ["The plasma frequency is 3.21 eV along a, 2.61 along b and 1.15 along c, with a root mean square of 2.48. On their own k-mesh, these sums have 0.45 states per eV and atom at the Fermi level.", "The resistivity times λ is 18.5 × 10⁻¹⁶ Ω m² along a, 24.6 along b and 102 along c, with a harmonic mean of 28.7."]}, "run_times": {"this_property": ["r²SCAN single point with band energies, 7 runs (22 atoms, 120 k-points): from 19 s (bands at 44 k-points) to 67 s (bands at 627 k-points) on 16 vCPUs, summing to 4.9 min.", "BoltzTraP2, band interpolation and Boltzmann transport, 4 runs (22 atoms): from 3 s (8 bands, 44 irreducible k-points) to 4 s (8 bands, 627 irreducible k-points) on 4 vCPUs (Intel Xeon), summing to 13 s.", "Together these used 80 vCPU-minutes."]}}